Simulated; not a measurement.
{"formula": "Ca3Mg", "space_group": "P6_3/mmc", "property": "magnetic ground state among collinear orders", "method": {"name": "r²SCAN", "program": "dft", "known_error": "On metals with no moment on V to Ni or in an f shell in our tests, it told rightly whether a magnet has a net moment or is an antiferromagnet in 4 of 7, gave moments to 7 of 18 that have no magnetic order, and made weak magnets' moments several times too large. Its competing phases and elements may have used any of our builds. Put on one zero, their energies agreed within 0.13 meV per atom in nine of ten, but about one magnetic run in fifty ended in another state."}, "notes": ["The moments are spins alone, and a site's is that within a sphere whose radius is about 0.4 of its atom's shortest bond.", "The polarisation is averaged over about 0.1 eV."], "caution": "Some of these results are doubtful; see the notes after them.", "structure": {"cell": {"a": 7.492, "c": 6.054}, "sites": [["Ca", "6h", 0.8293, 0.6586, 0.25], ["Mg", "2c", "1/3", "2/3", 0.25]], "relaxed_in": "r²SCAN", "starting_structure": "a calculated one from the Materials Project"}, "values": {"magnetic_order": "ferromagnetic", "kind_of_order_is_decided_in_this_method": false, "net_moment_μB_per_formula_unit": 0.2, "magnetisation_T": 0.016, "site_moments_μB": {"Mg": 0.05}, "spin_polarisation_at_fermi_level_percent": 13}, "ground_state": {"method": "r²SCAN", "program": "dft", "energy_above_hull_meV_per_atom": 44}, "notes_on_the_results": {"notes": ["Another structure of this formula, one from Alexandria in space group P4/mmm, lies 27 meV per atom below the crystal.", "The magnetic order is undecided, since a rougher run with opposed spins, which are slight within the atomic spheres, ended near or below parallel spins and wasn't followed up. The values are for the lowest of the other states. DFT often gives a metal weak moments that the real one lacks, so this one's may not be real.", "No state is clearly lower than this one, of those found from six collinear starts. One rougher run, whose opposed spins are slight within the atomic spheres, ended 3.5 meV per Mg below parallel spins, and isn't counted among the other states."]}}